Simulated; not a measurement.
{"material": "amorphous Al₀.₈Si₀.₂N₁.₀₇ on monolayer WSe₂", "family": "amorphous insulators on monolayer channels", "design": {"channel": "WSe2", "host": "Al", "guest": "Si", "share": 0.2, "nitrogen": 1}, "what": "one periodic stack of amorphous Al₀.₈Si₀.₂N₁.₀₇ and monolayer WSe₂, with two interfaces", "formula": "Al64W12H8N88Se24Si16", "method": "A stack is periodic, with one perfect trigonal prismatic sheet of 12 formula units between the two faces of a film of the insulator. The film was melted and quenched alone by the learned potential PET-MAD, with every mass set to 25 u, and four hydrogens on each face, which extra anions balance (two H₂O in an oxide). Restraints kept it within 21 Å, the anions apart, and each hydrogen on an anion near its face. That potential, with D3's dispersion, laid the sheet on the film and set the stack's height. Then r²SCAN+rVV10 relaxed its atoms for up to about eight steps at Γ, and r²SCAN at one other k-point lined up the sheet and the film's middle by the potentials at their atoms. The insulator's edges are medians over 6 cells of the glass alone, which PET-MAD quenched and r²SCAN relaxed. They are from PBE0 with 1/ε∞ of exact exchange, in one snapshot of PET-MAD's zero-point and 300 K vibrations. The sheet is cut from the 2H crystal, as r²SCAN+rVV10 relaxes that. Its edges are the free sheet's in HSE06, each moved as spin–orbit coupling moves r²SCAN's. The code is our DFT code, but for the crystal, the spin–orbit shifts and the glass's ε∞, which are VASP's.", "check_against_measurements": {"summary": "This method failed its check, against 20 barriers for holes by photoemission on MoS₂ and WS₂ of one or more layers. A change of insulator was 1.31 eV off (root mean square), where 0.5 was allowed and predicting no change gives 1.28. The values were 1.0 eV off, and the worst, one each of TiO₂ and ZnO, 2.5 eV. Three changes of channel on silica were 0.95 eV off, against 0.57. Six conduction edges by internal photoemission were from 0.4 eV too low to 1.4 eV too high. These figures are from before hydrogen was tethered to the anions in the melt. The channel's gap, which the barrier for electrons subtracts, is unchecked, as are the density, the permittivity and the bonds.", "properties": {}}, "caveats": ["The barriers rest on the dipoles of the film's faces, which the potential and the assumed amount of hydrogen set, and the standard errors leave that out. The potential feels no long-range field, and nothing keeps a film unpolarised. So a stack's barriers are for the film's middle, between faces whose own can differ by 2 eV. An insulator that is grown on a sheet may meet it quite differently, and its screening of the sheet's gap isn't included.", "A stack has a gap if r²SCAN gives it over 0.3 eV at its one k-point. The others are averaged in, and the mean is unsound if they are the majority.", "By our own rule, a cell is partly crystallised if its cations' strongest Bragg peak is over half a perfect crystal's. Glassy ones have 0.15 to 0.4 of it, and some lie between.", "The hybrid's gaps of these glasses can miss those of real films by about 2 eV either way. Silica's is 9.9 eV against a measured 8.9 (Afanas'ev and Stesmans, 2000).", "The quick quench leaves defects in some films, such as molecules of water, or silicon with under four anions."], "this_stack": {"electron_barrier_ev": 0.254, "hole_barrier_ev": 2.166, "r2scan_gap_at_one_k_point_ev": 0.561}, "mean_of_all_stacks": {"electron_barrier_ev": 1.267, "hole_barrier_ev": 1.153, "percent_with_a_gap": 100.0}, "partly_crystallised": false, "strongest_bragg_peak_of_the_cations": 0.174, "closest_pair_across_without_hydrogen": {"atoms": "Se–Al", "angstrom": 2.5}, "hydrogens_on_no_anion": 0, "oxygens_with_two_or_more_hydrogens": 0, "silicons_with_under_four_anions": 0, "quench_ps": 13.8, "structure_from_learned_potential": {"lattice_angstrom": [[11.424, 0.0, 0.0], [-5.712, 9.894, 0.0], [0.0, 0.0, 25.939]], "sites_fractional": [["W", 0.2253, 0.6737, 0.0586], ["Se", 0.8935, 0.3407, 0.994], ["Se", 0.892, 0.3398, 0.1221], ["W", 0.3972, 0.008, 0.0586], ["Se", 0.0584, 0.6733, 0.9948], ["Se", 0.0575, 0.6721, 0.1227], ["W", 0.2284, 0.179, 0.0597], ["Se", 0.8942, 0.8414, 0.9942], ["Se", 0.8906, 0.8405, 0.1224], ["W", 0.3943, 0.5105, 0.0585], ["Se", 0.0614, 0.1747, 0.9943], ["Se", 0.0593, 0.1743, 0.1226], ["W", 0.5584, 0.8409, 0.0575], ["Se", 0.226, 0.5077, 0.9943], ["Se", 0.2268, 0.5078, 0.1224], ["W", 0.5612, 0.3424, 0.0588], ["Se", 0.2277, 0.0107, 0.9981], ["Se", 0.2302, 0.0072, 0.1208], ["W", 0.7256, 0.6751, 0.0581], ["Se", 0.3955, 0.3446, 0.9955], ["Se", 0.3957, 0.3449, 0.1236], ["W", 0.8927, 0.0076, 0.0582], ["Se", 0.5596, 0.6751, 0.9934], ["Se", 0.56, 0.6765, 0.1225], ["W", 0.7263, 0.1737, 0.0581], ["Se", 0.3885, 0.8394, 0.9934], ["Se", 0.3931, 0.8399, 0.1228], ["W", 0.8924, 0.5069, 0.0584], ["Se", 0.5603, 0.1749, 0.9944], ["Se", 0.5618, 0.1754, 0.1228], ["W", 0.0572, 0.8386, 0.0593], ["Se", 0.7275, 0.5086, 0.9942], ["Se", 0.7268, 0.5093, 0.1225], ["W", 0.06, 0.3409, 0.0584], ["Se", 0.7266, 0.0076, 0.9935], ["Se", 0.7251, 0.0067, 0.1221], ["Al", 0.1136, 0.7323, 0.5886], ["Al", 0.1667, 0.3046, 0.3423], ["N", 0.5362, 0.0836, 0.3838], ["N", 0.7764, 0.0825, 0.3536], ["Si", 0.1751, 0.4387, 0.6281], ["Si", 0.2533, 0.4216, 0.8125], ["Al", 0.2825, 0.2891, 0.5517], ["Si", 0.8016, 0.0798, 0.4849], ["Al", 0.1792, 0.1754, 0.8414], ["Al", 0.2621, 0.8533, 0.6889], ["N", 0.5039, 0.6552, 0.4546], ["Al", 0.8683, 0.0042, 0.6045], ["Al", 0.2198, 0.6471, 0.7684], ["Al", 0.6364, 0.609, 0.4401], ["Al", 0.7483, 0.446, 0.8393], ["Al", 0.8875, 0.2477, 0.381], ["Si", 0.583, 0.5041, 0.337], ["N", 0.2512, 0.3383, 0.4063], ["N", 0.9807, 0.7178, 0.4126], ["N", 0.7225, 0.3465, 0.2672], ["Al", 0.9646, 0.6596, 0.7027], ["N", 0.8962, 0.4137, 0.4146], ["N", 0.8539, 0.2878, 0.7405], ["N", 0.0738, 0.9615, 0.2226], ["N", 0.5719, 0.7318, 0.6937], ["N", 0.3391, 0.5147, 0.6488], ["Al", 0.4843, 0.3454, 0.7696], ["Si", 0.0391, 0.8176, 0.2528], ["Al", 0.6582, 0.5477, 0.7035], ["N", 0.9361, 0.1661, 0.2436], ["N", 0.4081, 0.9726, 0.8654], ["Si", 0.5963, 0.0034, 0.3481], ["N", 0.3794, 0.8172, 0.6449], ["Al", 0.4213, 0.3426, 0.8912], ["N", 0.4361, 0.43, 0.5206], ["N", 0.4732, 0.1797, 0.7789], ["N", 0.349, 0.8216, 0.7467], ["N", 0.848, 0.154, 0.6236], ["Al", 0.2309, 0.0541, 0.6208], ["N", 0.8315, 0.708, 0.7145], ["N", 0.7596, 0.5673, 0.3395], ["Al", 0.829, 0.5425, 0.4115], ["N", 0.9593, 0.8557, 0.5029], ["N", 0.36, 0.2462, 0.61], ["N", 0.7475, 0.5534, 0.475], ["N", 0.0643, 0.5037, 0.2359], ["N", 0.0099, 0.0156, 0.4036], ["N", 0.0911, 0.789, 0.6605], ["N", 0.1892, 0.1268, 0.5072], ["Al", 0.433, 0.417, 0.6425], ["N", 0.7435, 0.7989, 0.4082], ["N", 0.5001, 0.1869, 0.4971], ["N", 0.8609, 0.4844, 0.6759], ["Al", 0.0101, 0.5889, 0.8247], ["N", 0.6616, 0.362, 0.5692], ["Al", 0.7962, 0.6813, 0.7852], ["Al", 0.3974, 0.3015, 0.3857], ["Al", 0.6826, 0.14, 0.6482], ["Al", 0.0641, 0.3546, 0.264], ["N", 0.9801, 0.3906, 0.5268], ["N", 0.5436, 0.4632, 0.4], ["Al", 0.1285, 0.0212, 0.3532], ["Si", 0.6244, 0.7043, 0.6264], ["Al", 0.0075, 0.8502, 0.8526], ["Al", 0.0061, 0.0467, 0.2605], ["Al", 0.9284, 0.6813, 0.5123], ["N", 0.7881, 0.8368, 0.633], ["N", 0.0284, 0.8463, 0.3203], ["Al", 0.1652, 0.1581, 0.4378], ["N", 0.2838, 0.1132, 0.3964], ["Al", 0.3153, 0.0358, 0.5083], ["Al", 0.6825, 0.8961, 0.8284], ["N", 0.2544, 0.9391, 0.5705], ["Al", 0.2519, 0.9899, 0.2187], ["N", 0.1481, 0.3173, 0.584], ["Al", 0.4488, 0.5981, 0.5231], ["N", 0.1995, 0.7038, 0.8371], ["Al", 0.4285, 0.1427, 0.8474], ["N", 0.6073, 0.0301, 0.7087], ["Al", 0.5391, 0.2582, 0.2742], ["Al", 0.2376, 0.829, 0.8877], ["Si", 0.159, 0.6554, 0.2687], ["N", 0.922, 0.2038, 0.4449], ["N", 0.3806, 0.4569, 0.8576], ["N", 0.5246, 0.7082, 0.5788], ["N", 0.5853, 0.3421, 0.8765], ["N", 0.0501, 0.0067, 0.8211], ["Al", 0.0634, 0.5038, 0.3729], ["Si", 0.1259, 0.541, 0.5339], ["N", 0.8889, 0.4127, 0.843], ["N", 0.0438, 0.0004, 0.6012], ["N", 0.6843, 0.4696, 0.7722], ["Al", 0.7323, 0.361, 0.7273], ["N", 0.8169, 0.9031, 0.2998], ["Si", 0.331, 0.7415, 0.3573], ["N", 0.3018, 0.1638, 0.8855], ["Al", 0.9292, 0.8445, 0.4349], ["N", 0.6306, 0.5505, 0.6316], ["Al", 0.4006, 0.9612, 0.6079], ["Al", 0.4845, 0.1097, 0.718], ["Si", 0.9712, 0.4388, 0.7082], ["Si", 0.8913, 0.3259, 0.4724], ["Al", 0.8492, 0.5195, 0.2883], ["Al", 0.3129, 0.5192, 0.4382], ["Al", 0.8304, 0.7449, 0.3104], ["N", 0.514, 0.8247, 0.371], ["Si", 0.0777, 0.7535, 0.3587], ["Si", 0.5993, 0.8117, 0.4283], ["N", 0.3051, 0.6685, 0.2964], ["N", 0.7979, 0.0804, 0.8184], ["Al", 0.367, 0.673, 0.612], ["Al", 0.3071, 0.2529, 0.2723], ["N", 0.0327, 0.3483, 0.337], ["Al", 0.2489, 0.7321, 0.4692], ["N", 0.0341, 0.6065, 0.3219], ["N", 0.7378, 0.1942, 0.4998], ["Al", 0.3917, 0.8432, 0.817], ["N", 0.3462, 0.3383, 0.8104], ["Al", 0.9234, 0.2776, 0.8242], ["Si", 0.0294, 0.0059, 0.5328], ["Al", 0.9165, 0.0124, 0.7887], ["N", 0.9029, 0.0655, 0.5336], ["Al", 0.7565, 0.0997, 0.7503], ["N", 0.1729, 0.5812, 0.5979], ["N", 0.2939, 0.5414, 0.7675], ["Al", 0.9452, 0.8151, 0.6251], ["N", 0.3475, 0.0333, 0.6688], ["Al", 0.5202, 0.2404, 0.6197], ["Al", 0.4104, 0.5573, 0.7163], ["N", 0.0944, 0.2925, 0.8272], ["Al", 0.5505, 0.0571, 0.4564], ["Al", 0.771, 0.8422, 0.7104], ["Al", 0.9478, 0.2031, 0.6843], ["N", 0.5947, 0.9552, 0.2835], ["N", 0.6151, 0.2565, 0.6781], ["N", 0.473, 0.4354, 0.7133], ["N", 0.4676, 0.3425, 0.3137], ["N", 0.1397, 0.147, 0.3081], ["N", 0.5492, 0.6212, 0.3034], ["N", 0.5662, 0.1025, 0.5916], ["Al", 0.7791, 0.0512, 0.2819], ["N", 0.8774, 0.6772, 0.2488], ["Al", 0.9714, 0.2479, 0.5654], ["N", 0.2536, 0.8397, 0.3591], ["Si", 0.6266, 0.2109, 0.5399], ["N", 0.8997, 0.6679, 0.8353], ["N", 0.7662, 0.8263, 0.7902], ["N", 0.0984, 0.6714, 0.5134], ["N", 0.2752, 0.5799, 0.5019], ["N", 0.6495, 0.9562, 0.4621], ["N", 0.9182, 0.6668, 0.5842], ["N", 0.3536, 0.9236, 0.4635], ["Al", 0.8469, 0.9687, 0.3721], ["N", 0.8808, 0.0435, 0.7208], ["N", 0.5106, 0.799, 0.8431], ["Al", 0.3512, 0.9957, 0.3971], ["N", 0.3792, 0.1523, 0.2413], ["N", 0.1772, 0.8013, 0.2401], ["N", 0.066, 0.3831, 0.6788], ["Al", 0.7774, 0.5096, 0.6114], ["N", 0.237, 0.6175, 0.4033], ["N", 0.119, 0.8772, 0.9047], ["Al", 0.6027, 0.8023, 0.3074], ["Al", 0.5793, 0.3988, 0.5109], ["Al", 0.4935, 0.8469, 0.7007], ["N", 0.043, 0.5823, 0.7483], ["Al", 0.3733, 0.5569, 0.2832], ["N", 0.2474, 0.385, 0.2716], ["H", 0.7557, 0.31, 0.2383], ["H", 0.8298, 0.6583, 0.214], ["H", 0.9134, 0.1606, 0.2051], ["H", 0.0658, 0.5104, 0.1968], ["H", 0.4869, 0.984, 0.8874], ["H", 0.4795, 0.6982, 0.8413], ["H", 0.6143, 0.3195, 0.9108], ["H", 0.1784, 0.9816, 0.9065]]}, "structure_after_r2scan": {"lattice_angstrom": [[11.424, 0.0, 0.0], [-5.712, 9.894, 0.0], [0.0, 0.0, 25.939]], "sites_fractional": [["W", 0.2624, 0.6706, 0.057], ["Se", 0.9252, 0.331, 0.9917], ["Se", 0.9242, 0.3322, 0.1204], ["W", 0.4379, 0.9857, 0.0582], ["Se", 0.0955, 0.6695, 0.9917], ["Se", 0.0916, 0.6657, 0.1203], ["W", 0.2527, 0.1727, 0.0581], ["Se", 0.9258, 0.8324, 0.993], ["Se", 0.9238, 0.83, 0.1206], ["W", 0.4257, 0.5042, 0.0571], ["Se", 0.0908, 0.1672, 0.991], ["Se", 0.0899, 0.1688, 0.1237], ["W", 0.5789, 0.8399, 0.0569], ["Se", 0.2589, 0.5014, 0.9923], ["Se", 0.2596, 0.5013, 0.1215], ["W", 0.5943, 0.336, 0.0568], ["Se", 0.2688, 0.0045, 0.9986], ["Se", 0.2676, 0.001, 0.1181], ["W", 0.7612, 0.6629, 0.0566], ["Se", 0.425, 0.337, 0.9945], ["Se", 0.4275, 0.3382, 0.1208], ["W", 0.9314, 0.0014, 0.0574], ["Se", 0.5939, 0.6735, 0.9939], ["Se", 0.5946, 0.6735, 0.1197], ["W", 0.7586, 0.1653, 0.0567], ["Se", 0.4142, 0.827, 0.9858], ["Se", 0.4202, 0.8247, 0.1282], ["W", 0.9251, 0.4987, 0.0559], ["Se", 0.5924, 0.1651, 0.9928], ["Se", 0.5955, 0.1686, 0.122], ["W", 0.0904, 0.8305, 0.057], ["Se", 0.7599, 0.4987, 0.9912], ["Se", 0.7599, 0.4974, 0.1217], ["W", 0.0914, 0.3319, 0.0567], ["Se", 0.7598, 0.9986, 0.9927], ["Se", 0.7586, 0.998, 0.1208], ["Al", 0.1067, 0.7349, 0.589], ["Al", 0.1624, 0.3067, 0.3415], ["N", 0.5322, 0.0853, 0.3845], ["N", 0.7726, 0.0848, 0.3535], ["Si", 0.1677, 0.4411, 0.6282], ["Si", 0.2481, 0.4229, 0.8149], ["Al", 0.2755, 0.2911, 0.552], ["Si", 0.7944, 0.0819, 0.4859], ["Al", 0.1734, 0.1757, 0.8433], ["Al", 0.2511, 0.8524, 0.6901], ["N", 0.4983, 0.6576, 0.4551], ["Al", 0.861, 0.0063, 0.6057], ["Al", 0.2091, 0.6463, 0.7703], ["Al", 0.6314, 0.6128, 0.4397], ["Al", 0.7375, 0.4416, 0.8393], ["Al", 0.8828, 0.25, 0.3811], ["Si", 0.5783, 0.5071, 0.3361], ["N", 0.2471, 0.3404, 0.4058], ["N", 0.975, 0.7218, 0.4117], ["N", 0.7199, 0.3506, 0.2665], ["Al", 0.9541, 0.6621, 0.7043], ["N", 0.892, 0.417, 0.4145], ["N", 0.8401, 0.2854, 0.7342], ["N", 0.0754, 0.9659, 0.221], ["N", 0.5629, 0.7339, 0.6943], ["N", 0.3309, 0.5169, 0.6496], ["Al", 0.4734, 0.3427, 0.7701], ["Si", 0.0406, 0.8232, 0.2519], ["Al", 0.6496, 0.548, 0.7049], ["N", 0.9311, 0.1674, 0.243], ["N", 0.3961, 0.9705, 0.8681], ["Si", 0.5926, 0.0057, 0.3484], ["N", 0.3714, 0.8189, 0.6461], ["Al", 0.4176, 0.3421, 0.8951], ["N", 0.4291, 0.4315, 0.5209], ["N", 0.4595, 0.1762, 0.7801], ["N", 0.3361, 0.82, 0.7476], ["N", 0.8387, 0.1549, 0.6239], ["Al", 0.2225, 0.0551, 0.6219], ["N", 0.8197, 0.7087, 0.7164], ["N", 0.7556, 0.5716, 0.3389], ["Al", 0.824, 0.5459, 0.4105], ["N", 0.9544, 0.8585, 0.5026], ["N", 0.3517, 0.2481, 0.6108], ["N", 0.742, 0.5562, 0.4745], ["N", 0.0628, 0.5067, 0.2357], ["N", 0.0047, 0.0185, 0.4028], ["N", 0.0802, 0.7901, 0.6612], ["N", 0.1828, 0.1283, 0.5075], ["Al", 0.4254, 0.4193, 0.6437], ["N", 0.7385, 0.8029, 0.4099], ["N", 0.4934, 0.1874, 0.4977], ["N", 0.8514, 0.4885, 0.6754], ["Al", 0.001, 0.5885, 0.8257], ["N", 0.6542, 0.3646, 0.5694], ["Al", 0.7853, 0.6821, 0.787], ["Al", 0.3937, 0.3044, 0.3847], ["Al", 0.6741, 0.1422, 0.6503], ["Al", 0.0583, 0.3555, 0.2634], ["N", 0.9737, 0.3927, 0.5271], ["N", 0.5381, 0.4678, 0.3992], ["Al", 0.1237, 0.0244, 0.3523], ["Si", 0.6169, 0.7063, 0.6278], ["Al", 0.004, 0.8522, 0.8515], ["Al", 0.0081, 0.0538, 0.257], ["Al", 0.9216, 0.6829, 0.5123], ["N", 0.7807, 0.8386, 0.6341], ["N", 0.0264, 0.8505, 0.3195], ["Al", 0.1612, 0.1598, 0.4374], ["N", 0.2789, 0.1156, 0.3957], ["Al", 0.3085, 0.0353, 0.5091], ["Al", 0.6759, 0.8994, 0.831], ["N", 0.2462, 0.9397, 0.5714], ["Al", 0.2533, 0.9925, 0.2143], ["N", 0.1412, 0.3201, 0.5839], ["Al", 0.4421, 0.5998, 0.5236], ["N", 0.1892, 0.703, 0.8386], ["Al", 0.4177, 0.1403, 0.8494], ["N", 0.597, 0.0314, 0.7108], ["Al", 0.5356, 0.2618, 0.2717], ["Al", 0.2273, 0.8224, 0.894], ["Si", 0.1562, 0.6587, 0.268], ["N", 0.9135, 0.2051, 0.4454], ["N", 0.3808, 0.455, 0.8568], ["N", 0.5169, 0.7094, 0.5796], ["N", 0.5775, 0.3361, 0.877], ["N", 0.0452, 0.0093, 0.8197], ["Al", 0.0589, 0.5058, 0.3722], ["Si", 0.1201, 0.5434, 0.5341], ["N", 0.8798, 0.4102, 0.8423], ["N", 0.0357, 0.0014, 0.6014], ["N", 0.6742, 0.4669, 0.7721], ["Al", 0.723, 0.361, 0.7264], ["N", 0.8079, 0.9011, 0.3002], ["Si", 0.3273, 0.7438, 0.3574], ["N", 0.2941, 0.1654, 0.8873], ["Al", 0.9234, 0.8477, 0.4347], ["N", 0.6223, 0.5525, 0.6326], ["Al", 0.3921, 0.9632, 0.6099], ["Al", 0.474, 0.1096, 0.7192], ["Si", 0.9616, 0.4416, 0.7072], ["Si", 0.8849, 0.3284, 0.4725], ["Al", 0.846, 0.5233, 0.2873], ["Al", 0.3076, 0.5203, 0.438], ["Al", 0.829, 0.7482, 0.3084], ["N", 0.5098, 0.8264, 0.3714], ["Si", 0.0738, 0.7567, 0.3582], ["Si", 0.5938, 0.8144, 0.429], ["N", 0.3013, 0.6709, 0.2967], ["N", 0.7933, 0.0843, 0.8207], ["Al", 0.3605, 0.6761, 0.6131], ["Al", 0.303, 0.2542, 0.2714], ["N", 0.0277, 0.35, 0.337], ["Al", 0.2416, 0.7328, 0.4686], ["N", 0.0306, 0.6097, 0.3217], ["N", 0.7311, 0.1969, 0.5007], ["Al", 0.3773, 0.8441, 0.8187], ["N", 0.3348, 0.3355, 0.8098], ["Al", 0.9197, 0.2751, 0.8346], ["Si", 0.0223, 0.0078, 0.5331], ["Al", 0.9092, 0.0148, 0.7894], ["N", 0.8956, 0.0664, 0.5344], ["Al", 0.7475, 0.1029, 0.7528], ["N", 0.1669, 0.585, 0.5981], ["N", 0.2827, 0.5395, 0.7687], ["Al", 0.9376, 0.8171, 0.6254], ["N", 0.3373, 0.0327, 0.6697], ["Al", 0.5119, 0.2423, 0.62], ["Al", 0.4007, 0.5581, 0.7178], ["N", 0.0903, 0.2956, 0.8326], ["Al", 0.5447, 0.0596, 0.4571], ["Al", 0.7617, 0.8447, 0.7123], ["Al", 0.9335, 0.2068, 0.686], ["N", 0.5904, 0.9573, 0.2841], ["N", 0.603, 0.2566, 0.6786], ["N", 0.4643, 0.4372, 0.7143], ["N", 0.4643, 0.3443, 0.3131], ["N", 0.1354, 0.1489, 0.3072], ["N", 0.542, 0.6223, 0.3026], ["N", 0.5577, 0.1049, 0.5928], ["Al", 0.7744, 0.0519, 0.2813], ["N", 0.878, 0.6819, 0.2479], ["Al", 0.9632, 0.2495, 0.5664], ["N", 0.2496, 0.8414, 0.3597], ["Si", 0.6195, 0.2127, 0.541], ["N", 0.8927, 0.6687, 0.8349], ["N", 0.7577, 0.8291, 0.7917], ["N", 0.0912, 0.6727, 0.5132], ["N", 0.2685, 0.581, 0.5019], ["N", 0.6421, 0.9585, 0.463], ["N", 0.9106, 0.6695, 0.5841], ["N", 0.3473, 0.9251, 0.4639], ["Al", 0.8412, 0.9693, 0.3713], ["N", 0.8697, 0.0455, 0.7219], ["N", 0.5016, 0.8018, 0.8404], ["Al", 0.347, 0.9986, 0.397], ["N", 0.3748, 0.1544, 0.2407], ["N", 0.1768, 0.8047, 0.2401], ["N", 0.0562, 0.3857, 0.6776], ["Al", 0.7688, 0.5133, 0.6115], ["N", 0.2325, 0.6192, 0.4033], ["N", 0.1095, 0.8769, 0.9047], ["Al", 0.5978, 0.8037, 0.3063], ["Al", 0.5724, 0.4007, 0.5108], ["Al", 0.4835, 0.8483, 0.7029], ["N", 0.033, 0.5821, 0.7484], ["Al", 0.3672, 0.5582, 0.2814], ["N", 0.2418, 0.3856, 0.2721], ["H", 0.751, 0.3192, 0.2352], ["H", 0.8335, 0.665, 0.2126], ["H", 0.9063, 0.1633, 0.2048], ["H", 0.0612, 0.5138, 0.1968], ["H", 0.4752, 0.9823, 0.8902], ["H", 0.4727, 0.7018, 0.8373], ["H", 0.6096, 0.315, 0.9109], ["H", 0.1682, 0.9807, 0.9089]]}, "definitions": "The barrier for holes is the channel's valence edge less the insulator's, and that for electrons is the insulator's conduction edge less the channel's. By our own rule, the glass's valence edge passes over one filled level for every 20 anions, which in oxides usually puts it 0.2 to 0.7 eV under the highest, and with nitrogen can put it further. Its conduction edge passes over up to as many empty levels that are spread over fewer than ten atoms.", "run_times": ["r²SCAN and HSE06 on the channel in our DFT code, 2 runs (3 to 12 atoms): 24 to 45 s each on 16 vCPUs (AMD EPYC, Intel Xeon).", "melt, quench and vibrations of the glass with PET-MAD, 6 runs (124 atoms): 2,650 to 3,877 s each on 4 vCPUs (AMD EPYC).", "r²SCAN relaxation of the glass in our DFT code, 6 runs (124 atoms): 91 to 128 s each on 16 vCPUs (AMD EPYC, Intel Xeon).", "levels of the glass in our DFT code, once with HSE06 and twice with dielectric-dependent PBE0, 6 runs (124 atoms): 91 to 325 s each on 16 vCPUs (AMD EPYC).", "melt and quench of the film with PET-MAD, 16 runs (176 atoms): 1,138 to 3,242 s each on 4 vCPUs (AMD EPYC, Intel Xeon).", "relaxation of the sheet on the film with PET-MAD and D3, 16 runs (212 atoms): 374 to 795 s each on 4 vCPUs (AMD EPYC, Intel Xeon).", "r²SCAN+rVV10 relaxation of the stack in our DFT code, 16 runs (212 atoms): 62 to 147 s each on 16 vCPUs (AMD EPYC, Intel Xeon)."]}